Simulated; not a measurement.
{"property": "formation energy and charge levels of a defect in a 2D semiconductor or insulator", "host": "monolayer MoTe₂ (2H)", "formula": "MoTe2", "defect": "the atoms of NH₂ on a site of Te", "symbol": "NH₂_Te", "series": ["Groups on a site of Te, in monolayer MoTe₂, with what is put in changing", "Monolayers with NH₂ on the site of an anion, with the host changing"], "method": "Plane-wave PAW DFT in our DFT code, on a free-standing monolayer that repeats only in its plane, with no symmetry and no vibrations. r²SCAN+rVV10 made 91 rough relaxations in a cell of 36 sites at one k-point, from different sites, remade bonds, random moves and net spins, and from the lowest neutral shapes among 120 relaxations in the learned potential PET-MAD and in another. r²SCAN+rVV10 relaxed the lowest few at each charge in the main cell of 108 sites at Γ, and HSE06, which has no dispersion here, relaxed the lowest few of those, and each charge's shape at the next. r²SCAN+rVV10 also tried HSE06's lowest. rev-vdW-DF2 relaxed only r²SCAN+rVV10's lowest, or failing that HSE06's. Each of these three functionals has its own lattice, which is held. Forces were brought under 0.025 eV/Å. The charges from −2 to +2 were tried. The screened hybrid is a single point on HSE06's structure. It is r²SCAN with a share of exact exchange that follows the sheet's calculated screening, from 5% at short range to 100% at long range. Spin–orbit coupling is only in the values that name it, which are single points with any moment along the normal. Each listed charge's lowest state in the main cell was tested by our DFT code's search for lower electronic states. A charged cell is corrected to a lone defect by our own form of the dielectric-slab correction (after Komsa and others, Phys. Rev. X 4, 031044), with r²SCAN+rVV10's static polarisabilities and the far atoms' potentials.", "lab_check_and_known_error": "This kind missed its lab check for levels, sites and ionisation energies, and passed it for the type of doping. The levels were measured by tunnelling in Mo and W dichalcogenides on substrates, while these sheets are free, and are themselves uncertain by 0.1 to 0.35 eV. With spin–orbit shifts added, HSE06's one-electron levels missed 21 measured depths by 0.30 eV on average (14% of the gap, against a mark of 10%), mostly by being shallower, and ordered 87% of clearly different pairs rightly. Its charge transition levels missed 12 by 0.29 eV (15%), the screened hybrid's by 0.27 (14%), and both ordered only 55% rightly. HSE06 had the measured type of doping in 24 of 26 cases, and the site, shape or spin in 10 of 14, some of them measured on thicker crystals, and two hosts' ionisation energies missed by 3% on average. Before doubtful measurements were set aside those were 25 of 29, 10 of 15 and, for three hosts, 6%. No formation energy was checked against a measurement. In r²SCAN+rVV10, and mostly in Mo and W dichalcogenides, a cell about twice as large moved formation energies and levels by 0.02 eV on average (under 1% of the mean energy or gap), though a shallow carrier's can move by 0.2. In that functional VASP repeated 49 formation energies to 0.02 eV on average (0.7% of their mean size), and 99 levels to under 0.01 eV (0.3% of the gap). In 59 cases from across this kind, a search with three times the starts found an HSE06 state that was over 0.1 eV lower (4% of a typical gap) at 10 of 195 charges, by up to 0.85 eV, though at none in a Mo or W dichalcogenide.", "definitions": "A defect counts as named while its guests stay near their sites and no other atom leaves its own by most of a bond. Other defects of the same atoms, such as swaps, weren't searched in full. Charge transition levels are thermodynamic, between the lowest shapes and spins found at each charge, and include the weakly screened energy of charging a sheet in vacuum. Of the band gaps, only the screened hybrid's and G₀W₀'s have that energy too, so a level just beyond another method's edge (a negative depth) can be inside a free sheet's gap. The screened hybrid's depths can be a few tenths of an eV too large, as its gap is mostly wider than G₀W₀'s and lacks spin–orbit coupling. A substrate or a dielectric would narrow the gap, and make donors and acceptors shallower. A carrier spreads over the cell if its mean weight on the outer half of the atoms is over 60% of that on all. A charge that is only such a carrier isn't counted, and a method that doesn't hold a charge has no value for its levels. A defect that is positive at mid-gap acts as a donor, and one that is negative as an acceptor, while a neutral one may still be a deep trap. There two charges are given where a level lies within 0.1 eV, and a neutral defect's spread carrier counts as given up. The screening length is 2π times the in-plane polarisability. One-electron levels are Kohn–Sham eigenvalues above that method's valence band, aligned by the far atoms with no charge correction. They're among the ten bands on either side of the last filled one, less those that spread over the cell. Without spin or spin–orbit coupling each holds two electrons. HSE06's solid reservoirs have r²SCAN+rVV10's cells, which are scaled to its own minimum unless they hold layers, chains or molecules. In a limit that is rich in one of the host's elements, the monolayer sets the other's, and no further compound is considered. A method in which the monolayer is unstable against its elements has no such limits. Heights count from the bent sheet, and nearest atoms are in Å from the defect's middle, with z along the normal. Moments are Hirshfeld's. A small v is a vacancy.", "notes": ["NH₂_Te(-1) has opposed moments in HSE06, which favours them, so it may be a broken-symmetry stand-in for the true spin state. Its largest moment is 1.0 μB there, and 0.9 in r²SCAN+rVV10.", "NH₂_Te(-2) is counted, in r²SCAN+rVV10 and the runs that start from it, with a net spin of 3 μB.", "NH₂_Te(-2) has another spin within 0.05 eV in HSE06, so its spin is undecided.", "NH₂_Te(-2) has opposed moments in HSE06, which favours them, so it may be a broken-symmetry stand-in for the true spin state. Its largest moment is 1.0 μB there, and 0.9 in r²SCAN+rVV10.", "At the charge +2, r²SCAN+rVV10 didn't hold a further hole at the defect."], "host_values": {"lattice_constants_Å": {"HSE06": [3.512], "r²SCAN+rVV10": [3.54], "rev-vdW-DF2": [3.538]}, "bonds_in_HSE06_Å": {"Mo–Te": [2.7]}, "band_gap_eV": {"HSE06": 1.57, "screened hybrid": 1.9, "r²SCAN+rVV10": 1.17, "rev-vdW-DF2": 1.11, "r²SCAN+rVV10 with spin–orbit coupling": 1.04, "G₀W₀ from r²SCAN, on HSE06's structure": 1.67}, "valence_band_from_the_vacuum_eV": {"HSE06": -5.22, "screened hybrid": -5.4, "r²SCAN+rVV10": -5.08, "rev-vdW-DF2": -5.08, "r²SCAN+rVV10 with spin–orbit coupling": -4.95}, "static_screening_length_in_r²SCAN+rVV10_Å": 67.6, "carriers_trapped_by_the_perfect_sheet": {"about": "In the same cells and methods, the sheet with no defect was searched for a pair of holes or of electrons that traps itself, from joined atoms and broken bonds, and in HSE06 for a single carrier, from a few distortions. A positive depth means that they are lower trapped than in the band, and a negative one that the state is metastable. No barrier to trapping was calculated, and none of this was checked against a measurement.", "states": [{"carriers": "an electron", "structure_in_HSE06": "No bond is made or broken. The largest moment is 0.78 μB, on Mo.", "transition": "(0/-1)", "below_the_conduction_band_eV": {"HSE06": -0.06, "screened hybrid": 0.02}}, {"carriers": "two electrons", "structure_in_HSE06": "No bond is made or broken. The largest moment is 0.80 μB, on Mo.", "transition": "(0/-2)", "below_the_conduction_band_eV": {"HSE06": -0.33, "screened hybrid": -0.24}}]}, "formation_energy_eV_per_formula_unit": {"HSE06": -1.0, "r²SCAN+rVV10": -0.66, "rev-vdW-DF2": -0.53}}, "formation_energy_when_neutral_eV": {"from N₂ gas, H₂ gas and solid Te (P3_121)": {"HSE06": 0.7, "r²SCAN+rVV10": 0.41, "rev-vdW-DF2": 0.49}, "on the two limits": "They are lower bounds, since a guest's own compounds with the host's elements may form first, which can raise them by several eV.", "Mo-rich, with N from N₂ gas and H from H₂ gas": {"HSE06": 0.2, "r²SCAN+rVV10": 0.07, "rev-vdW-DF2": 0.22}, "Te-rich, with N from N₂ gas and H from H₂ gas": {"HSE06": 0.7, "r²SCAN+rVV10": 0.41, "rev-vdW-DF2": 0.49}}, "charge_with_the_Fermi_level_at_mid_gap": {"HSE06": "+1 or 0", "screened hybrid": "+1 or 0", "r²SCAN+rVV10": "+1 or 0", "rev-vdW-DF2": "+1"}, "charges_stable_within_the_gap": {"HSE06": [1, 0, -1], "screened hybrid": [1, 0, -1]}, "charge_transition_levels": [{"transition": "(+1/0)", "from_the_vacuum_eV": {"HSE06": -4.45, "screened hybrid": -4.36, "r²SCAN+rVV10": -4.42, "rev-vdW-DF2": -4.35, "r²SCAN+rVV10 with spin–orbit coupling": -4.4}, "above_the_valence_band_eV": {"HSE06": 0.77, "screened hybrid": 1.04, "r²SCAN+rVV10": 0.66, "rev-vdW-DF2": 0.73, "r²SCAN+rVV10 with spin–orbit coupling": 0.54}, "below_the_conduction_band_eV": {"HSE06": 0.8, "screened hybrid": 0.87, "r²SCAN+rVV10": 0.52, "rev-vdW-DF2": 0.38, "r²SCAN+rVV10 with spin–orbit coupling": 0.49}}, {"transition": "(0/-1)", "caution": "Some of these results are doubtful; see the notes after them.", "from_the_vacuum_eV": {"HSE06": -3.92, "screened hybrid": -3.81, "r²SCAN+rVV10": -3.86, "rev-vdW-DF2": -3.8, "r²SCAN+rVV10 with spin–orbit coupling": -3.84}, "above_the_valence_band_eV": {"HSE06": 1.3, "screened hybrid": 1.59, "r²SCAN+rVV10": 1.22, "rev-vdW-DF2": 1.28, "r²SCAN+rVV10 with spin–orbit coupling": 1.1}, "below_the_conduction_band_eV": {"HSE06": 0.27, "screened hybrid": 0.31, "r²SCAN+rVV10": -0.04, "rev-vdW-DF2": -0.18, "r²SCAN+rVV10 with spin–orbit coupling": -0.07}, "notes_on_the_results": {"caution": ["At the charge -1 the same atoms were 0.7 eV lower as another defect, in r²SCAN+rVV10's rough search, though against the neutral state the counted one then gained most of that in the main cell."]}}, {"transition": "(-1/-2)", "caution": "Some of these results are doubtful; see the notes after them.", "from_the_vacuum_eV": {"HSE06": -3.36, "screened hybrid": -3.27, "r²SCAN+rVV10": -3.31, "rev-vdW-DF2": -3.26, "r²SCAN+rVV10 with spin–orbit coupling": -3.29}, "above_the_valence_band_eV": {"HSE06": 1.85, "screened hybrid": 2.13, "r²SCAN+rVV10": 1.77, "rev-vdW-DF2": 1.82, "r²SCAN+rVV10 with spin–orbit coupling": 1.66}, "below_the_conduction_band_eV": {"HSE06": -0.28, "screened hybrid": -0.23, "r²SCAN+rVV10": -0.6, "rev-vdW-DF2": -0.71, "r²SCAN+rVV10 with spin–orbit coupling": -0.62}, "notes_on_the_results": {"caution": ["In HSE06 and the screened hybrid the perfect sheet's own level for trapped electrons is deeper than this one or within 0.2 eV of it, so in this step the defect holds them little better, if at all. At the charge -2, r²SCAN+rVV10 has another shape or spin than HSE06, and rev-vdW-DF2 starts from that. At the charge -1 the same atoms were 0.7 eV lower as another defect, in r²SCAN+rVV10's rough search, though against the neutral state the counted one then gained most of that in the main cell."]}}], "agreement_of_the_methods": "HSE06, r²SCAN+rVV10 and rev-vdW-DF2 agree on the sign of the formation energy from the elements, and span 0.29 eV, or 41% of the largest. HSE06, screened hybrid, r²SCAN+rVV10 and rev-vdW-DF2 agree on its charge at mid-gap, though a level lies close to there. From the vacuum, the 4 functionals' (+1/0) levels span 0.10 eV, or 6% of HSE06's gap. From the vacuum, the 4 functionals' (0/-1) levels span 0.12 eV, or 8% of HSE06's gap. From the vacuum, the 4 functionals' (-1/-2) levels span 0.10 eV, or 6% of HSE06's gap.", "states": [{"charge": 1, "method": "HSE06", "net_spin_μB": 0, "structure": "One N lies 0.85 Å inwards from a site of Te, with 1 H at 1.01 Å and 3 Mo at 2.09 and 2.11 (×2) Å. One H lies 0.14 Å from the sheet's middle plane, in a hollow, with 3 Mo at 1.95 Å. One H lies 0.16 Å outwards from a site of Te, with 1 N at 1.01 Å.", "Bader_charges_e": ["N -1.30", "H -0.35", "H +0.39"], "one_electron_levels_in_the_gap_eV": {"HSE06": [], "r²SCAN+rVV10 with spin–orbit coupling": []}, "charge_correction_eV": 0.65, "nearest_atoms": ["N 0.00 -0.70 0.85", "H 0.00 1.39 -0.22", "H 0.00 -0.69 1.86", "Mo 1.60 0.27 -0.14", "Mo -1.60 0.27 -0.14", "Mo 0.00 3.34 -0.07", "Mo 0.00 -2.54 -0.14", "Te -1.80 2.38 -1.88", "Te 1.80 2.38 -1.88", "Te -1.73 2.28 1.73", "Te 1.73 2.28 1.73", "Te 0.00 -0.69 -2.13", "Te 1.69 -3.62 1.71", "Te -1.69 -3.62 1.71", "Te 3.39 -0.66 1.71", "Te -3.39 -0.66 1.71", "Mo 3.51 3.36 -0.03", "Mo -3.51 3.36 -0.03", "Mo 3.49 -2.68 -0.07", "Mo -3.49 -2.68 -0.07"]}, {"charge": 0, "method": "HSE06", "net_spin_μB": 1, "structure": "One N lies 0.83 Å inwards and 0.18 Å sideways from a site of Te, with 1 H at 1.01 Å and 3 Mo at 2.07 and 2.10 (×2) Å. One H lies 0.14 Å from the sheet's middle plane, bridging two atoms, with 2 Mo at 1.84 Å. One H lies 0.19 Å outwards and 0.17 Å sideways from a site of Te, with 1 N at 1.01 Å. Of the host's atoms, these have drawn together: Mo–Mo from 3.51 to 3.13 Å.", "largest_moments_μB": ["Mo 0.97", "Mo 0.12", "Mo 0.12", "Mo -0.06", "Mo -0.06"], "Bader_charges_e": ["N -1.29", "H -0.29", "H +0.40"], "one_electron_levels_in_the_gap_eV": {"HSE06": ["0.13: up, filled, 65% on Mo, 30% on Te, 5% on H"], "r²SCAN+rVV10 with spin–orbit coupling": ["0.26: filled"]}, "nearest_atoms": ["N 0.00 -0.66 0.87", "H 0.00 1.31 -0.22", "H 0.00 -0.65 1.88", "Mo 1.56 0.33 -0.13", "Mo -1.56 0.33 -0.13", "Mo 0.00 -2.45 -0.16", "Mo 0.00 3.83 -0.05", "Te 1.72 2.55 -1.80", "Te -1.71 2.55 -1.80", "Te 0.00 -0.60 -2.14", "Te 1.66 2.46 1.66", "Te -1.66 2.46 1.66", "Te -1.70 -3.48 1.70", "Te 1.70 -3.48 1.70", "Te 3.37 -0.50 1.73", "Te -3.36 -0.50 1.73", "Mo -3.49 -2.52 -0.07", "Mo 3.49 -2.52 -0.07", "Mo 3.51 3.55 -0.03", "Mo -3.51 3.55 -0.03"], "next_states_found": [{"higher_by_eV": {"HSE06": 0.05}, "net_spin_μB": 1, "structure": "One N lies 0.81 Å inwards and 0.13 Å sideways from a site of Te, with 1 H at 1.01 Å and 3 Mo at 2.08 (×2) and 2.11 Å. One H lies 0.14 Å from the sheet's middle plane, in a hollow, with 3 Mo at 1.94 (×2) and 1.98 Å. One H lies 0.20 Å outwards and 0.14 Å sideways from a site of Te, with 1 N at 1.01 Å. Of the host's atoms, these have drawn together: Mo–Mo from 3.51 to 3.10 Å and Mo–Mo from 3.51 to 3.14 Å. Its moments are opposed (a broken-symmetry state), so this isn't a true gap between multiplets."}]}, {"charge": -1, "method": "HSE06", "net_spin_μB": 2, "structure": "One N lies 0.80 Å inwards and 0.25 Å sideways from a site of Te, with 1 H at 1.01 Å and 3 Mo at 2.07 (×2) and 2.11 Å. One H lies 0.15 Å from the sheet's middle plane, bridging two atoms, with 2 Mo at 1.81 and 1.85 Å. One H lies 0.22 Å outwards and 0.25 Å sideways from a site of Te, with 1 N at 1.01 Å. Of the host's atoms, these have drawn together: Mo–Mo from 3.51 to 3.06 Å and Mo–Mo from 3.51 to 3.10 Å.", "largest_moments_μB": ["Mo 0.96", "Mo 0.89", "Mo 0.74", "Mo -0.53", "Mo -0.13", "Mo -0.13", "Mo 0.09"], "Bader_charges_e": ["N -1.28", "H -0.30", "H +0.39"], "one_electron_levels_in_the_gap_eV": {"HSE06": ["0.09: up, filled, 68% on Mo, 27% on Te", "0.48: up, filled, 70% on Mo, 28% on Te"], "r²SCAN+rVV10 with spin–orbit coupling": ["0.13: filled", "0.25: filled", "0.58: filled"]}, "charge_correction_eV": 0.65, "nearest_atoms": ["N -0.01 -0.66 0.89", "H -0.01 1.32 -0.24", "H 0.01 -0.66 1.90", "Mo 1.52 0.35 -0.15", "Mo -1.53 0.28 -0.15", "Mo -0.05 -2.44 -0.17", "Mo -0.10 3.87 -0.06", "Te 1.61 2.59 -1.81", "Te -1.86 2.57 -1.76", "Te 1.56 2.49 1.64", "Te -0.03 -0.60 -2.19", "Te -1.81 2.48 1.60", "Te 1.63 -3.45 1.69", "Te 3.29 -0.47 1.72", "Te -1.78 -3.42 1.68", "Te -3.48 -0.42 1.67", "Mo 3.41 -2.48 -0.08", "Mo 3.40 3.59 -0.04", "Mo -3.59 -2.49 -0.08"], "next_states_found": [{"higher_by_eV": {"HSE06": 0.4}, "net_spin_μB": 0, "structure": "One N lies 0.81 Å inwards and 0.23 Å sideways from a site of Te, with 1 H at 1.01 Å and 3 Mo at 2.06 and 2.10 (×2) Å. One H lies 0.12 Å from the sheet's middle plane, bridging two atoms, with 2 Mo at 1.83 Å. One H lies 0.20 Å outwards and 0.23 Å sideways from a site of Te, with 1 N at 1.01 Å. Of the host's atoms, these have drawn together: Mo–Mo from 3.51 to 3.09 Å."}, {"higher_by_eV": {"HSE06": 0.49}, "net_spin_μB": 0, "structure": "One N lies 0.90 Å inwards and 0.36 Å sideways from a site of Te, with 1 H at 1.01 Å and 3 Mo at 2.06 (×2) and 2.08 Å. One H lies 0.11 Å outwards and 0.48 Å sideways from a site of Te, with 1 N at 1.01 Å. One H lies 0.03 Å beyond the sheet's outer plane of atoms, with 1 Mo at 1.65 Å."}]}, {"charge": -2, "method": "HSE06", "net_spin_μB": 1, "structure": "One N lies 0.75 Å inwards and 0.28 Å sideways from a site of Te, with 1 H at 1.01 Å and 3 Mo at 2.08 Å. One H lies 0.16 Å from the sheet's middle plane, bridging two atoms, with 2 Mo at 1.81 Å. One H lies 0.26 Å outwards and 0.28 Å sideways from a site of Te, with 1 N at 1.01 Å. Of the host's atoms, these have drawn together: Mo–Mo from 3.51 to 2.97 Å and Mo–Mo from 3.51 to 3.09 Å (×2).", "largest_moments_μB": ["Mo 1.00", "Mo 0.85", "Mo -0.80", "Mo 0.77", "Mo -0.74", "Mo -0.55", "Mo 0.53"], "Bader_charges_e": ["N -1.28", "H -0.31", "H +0.38"], "one_electron_levels_in_the_gap_eV": {"HSE06": ["0.09: up, filled, 70% on Mo, 26% on Te", "0.19: up, filled, 67% on Mo, 31% on Te", "0.50: up, filled, 69% on Mo, 28% on Te", "0.49: down, filled, 70% on Mo, 27% on Te"], "r²SCAN+rVV10 with spin–orbit coupling": ["0.05: filled", "0.17: filled", "0.24: filled", "0.62 (×2): filled"]}, "charge_correction_eV": 2.56, "nearest_atoms": ["N 0.00 -0.66 0.92", "H 0.00 1.33 -0.26", "H 0.00 -0.67 1.93", "Mo 1.48 0.30 -0.17", "Mo -1.48 0.30 -0.17", "Mo 0.00 -2.42 -0.18", "Mo -0.01 3.91 -0.07", "Te 1.75 2.61 -1.77", "Te -1.76 2.61 -1.77", "Te 0.00 -0.59 -2.24", "Te 1.69 2.51 1.59", "Te -1.70 2.51 1.58", "Te 1.71 -3.40 1.68", "Te -1.71 -3.40 1.68", "Te 3.39 -0.40 1.67", "Te -3.40 -0.40 1.67", "Mo 3.50 -2.46 -0.09", "Mo -3.51 -2.46 -0.09"], "next_states_found": [{"higher_by_eV": {"HSE06": 0.0}, "net_spin_μB": 3, "structure": "One N lies 0.77 Å inwards and 0.27 Å sideways from a site of Te, with 1 H at 1.01 Å and 3 Mo at 2.08 Å. One H lies 0.16 Å from the sheet's middle plane, bridging two atoms, with 2 Mo at 1.82 Å. One H lies 0.25 Å outwards and 0.27 Å sideways from a site of Te, with 1 N at 1.01 Å. Of the host's atoms, these have drawn together: Mo–Mo from 3.51 to 3.00 Å and Mo–Mo from 3.51 to 3.10 Å (×2). Its moments are opposed (a broken-symmetry state), so this isn't a true gap between multiplets."}, {"higher_by_eV": {"HSE06": 0.42}, "net_spin_μB": 1, "structure": "One N lies 0.19 Å inwards and 0.38 Å sideways from a site of Te, with 2 H at 1.02 Å and 2 Mo at 2.15 Å. From it, that site's other neighbours are 1 Mo at 3.07 Å. One H lies 0.16 Å outwards and 0.58 Å sideways from a site of Te, with 1 N at 1.01 Å. One H lies 0.63 Å outwards and 0.97 Å sideways from a site of Te, with 1 N at 1.02 Å. Of the host's atoms, these have drawn together: Mo–Mo from 3.51 to 2.83 Å. Its moments are opposed (a broken-symmetry state), so this isn't a true gap between multiplets."}]}], "lowest_neutral_shapes_of_the_search": [{"method": "r²SCAN+rVV10, roughly, in the small cell", "above_the_lowest_eV": 0.0, "net_spin_μB": 1, "structure": "One N lies 0.80 Å inwards and 0.16 Å sideways from a site of Te, with 1 H at 1.02 Å and 3 Mo at 2.08 and 2.12 (×2) Å. One H lies 0.13 Å from the sheet's middle plane, bridging two atoms, with 2 Mo at 1.84 and 1.87 Å. One H lies 0.22 Å outwards and 0.15 Å sideways from a site of Te, with 1 N at 1.02 Å. Of the host's atoms, these have drawn together: Mo–Mo from 3.54 to 3.14 Å."}, {"method": "r²SCAN+rVV10, roughly, in the small cell", "above_the_lowest_eV": 0.27, "net_spin_μB": 1, "structure": "One N lies 0.46 Å inwards and 0.42 Å sideways from a site of Te, with 2 H at 1.02 Å and 2 Mo at 2.19 Å. From it, that site's other neighbours are 1 Mo at 3.02 Å. One H lies 0.20 Å inwards and 0.57 Å sideways from a site of Te, with 1 N at 1.02 Å. One H lies 0.43 Å outwards and 0.90 Å sideways from a site of Te, with 1 N at 1.02 Å."}, {"method": "r²SCAN+rVV10, roughly, in the small cell", "above_the_lowest_eV": 0.51, "net_spin_μB": 1, "structure": "One N lies 0.88 Å inwards and 0.27 Å sideways from a site of Te, with 1 H at 1.01 Å and 3 Mo at 2.08 (×2) and 2.11 Å. One H lies 0.13 Å outwards and 0.36 Å sideways from a site of Te, with 1 N at 1.01 Å. One H lies 0.01 Å beyond the sheet's outer plane of atoms, leaning from its nearest atom, with 1 Mo at 1.67 Å."}], "run_times": ["r²SCAN+rVV10 single point in our DFT code (36 atoms): 14 s on 4 vCPUs (AMD EPYC).", "r²SCAN+rVV10 rough relaxations of the search, up to eight in turn, in our DFT code, 18 runs (38 atoms): 71 to 4,943 s each on 4 vCPUs (AMD EPYC, Intel Xeon).", "relaxations with a learned potential, and not DFT (38 atoms): 12 s on one shared H100.", "relaxations with the learned potential PET-MAD, and not DFT (38 atoms): 104 s on 16 vCPUs (Intel Xeon).", "r²SCAN+rVV10 single point in our DFT code, 6 runs (108 to 110 atoms): 46 to 381 s each on 16 vCPUs (AMD EPYC, AMD EPYC 9755, Intel Xeon).", "r²SCAN+rVV10 relaxation in our DFT code, 14 runs (110 atoms): 101 to 2,029 s each on 16 vCPUs (AMD EPYC, Intel Xeon).", "HSE06 single point in our DFT code (108 atoms): 408 s on 16 vCPUs (AMD EPYC).", "HSE06 relaxation in our DFT code, 18 runs (110 atoms): 16 to 71 s each on one H100.", "HSE06 search for a lower electronic state in our DFT code, 5 runs (110 atoms): 89 to 97 s each on one H100.", "r²SCAN+rVV10 search for a lower electronic state in our DFT code, 5 runs (110 atoms): 580 to 2,312 s each on 16 vCPUs (AMD EPYC, Intel Xeon).", "screened hybrid single point in our DFT code (108 atoms): 43 s on one H200.", "screened hybrid single point with a search for a lower electronic state in our DFT code, 4 runs (110 atoms): 74 to 228 s each on one H100.", "rev-vdW-DF2 single point in our DFT code (108 atoms): 52 s on 16 vCPUs (AMD EPYC).", "rev-vdW-DF2 relaxation with a search for a lower electronic state in our DFT code, 4 runs (110 atoms): 176 to 784 s each on 16 vCPUs (AMD EPYC 9755, Intel Xeon).", "r²SCAN+rVV10 spin–orbit single point in our DFT code (108 atoms): 17 s on one H100.", "r²SCAN+rVV10 spin–orbit single point with a search for a lower electronic state in our DFT code, 4 runs (110 atoms): 31 to 101 s each on one H100.", "r²SCAN+rVV10 search for a lower electronic state in our DFT code, in which at least one calculation stopped for want of memory (110 atoms): 864 s on 16 vCPUs (Intel Xeon).", "r²SCAN+rVV10 search for a lower electronic state in our DFT code (110 atoms): 62 s on one H100."]}